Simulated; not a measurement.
{"material": "amorphous Y₀.₇Ta₀.₃O₁.₈ on 4H-SiC", "family": "amorphous insulators on GaN and silicon carbide", "design": {"channel": "4H-SiC", "host": "Y", "guest": "Ta", "share": 0.3, "nitrogen": 0}, "what": "one cell of amorphous Y₀.₇Ta₀.₃O₁.₈", "formula": "Ta11Y25O65", "method": "Quenched from the melt with the learned potential PET-MAD, which also gave the vibrations, and relaxed with its cell in r²SCAN (our DFT code). The gap with vibrations is from one snapshot, so its difference from the gap at rest is noisy. A gap is at Γ. It passes over one filled level for every 20 anions, and up to as many empty ones that are spread over fewer than ten atoms. The optical permittivity is from r²SCAN in VASP.", "check_against_measurements": {"summary": "Barriers for holes were compared with 18 photoemission values from three groups, mostly of simple oxides on GaN. A change of insulator within one group's values was 0.63 eV off, against 1.03 eV for predicting no change, but among the metal oxides alone it was hardly better than predicting no change. Barriers for electrons failed the same check (1.6 eV off, no better than no change), and oxynitrides, the interface's own dipole and the other properties are unchecked.", "properties": {"barrier for holes": {"bar": "missed, with an error in a change of 0.63 eV, where 0.5 was allowed and predicting no change gives 1.03", "least_change_taken_as_resolved": "0.65 eV"}}, "failed": {"barrier for electrons": "an error in a change of 1.63 eV, against a bar of 0.50 and 1.60 for predicting no change"}}, "known_limit": "Against 12 measured cases on GaN and SiC, ten of this method's conduction edges were within about 0.8 eV, as often high as low. MgO's was about 3 eV too low, and that of an oxide of Al and Ti 1.5 eV too high. So a change in the barrier for electrons between insulators was no better than predicting none.", "caveats": ["By our own rule, a cell is partly crystallised if its cations' strongest Bragg peak is over half a perfect crystal's. Glassy ones have 0.15 to 0.4 of it, and some lie between.", "The hybrid's gaps of these glasses can miss those of real films by about 2 eV either way. Silica's is 9.9 eV against a measured 8.9 (Afanas'ev and Stesmans, 2000), and MgO's barriers on GaN are 2.3 eV for holes and 0.1 for electrons, against a measured 1.2 and 2.8 (Supardan and colleagues, 2019)."], "quench_ps": 13.8, "partly_crystallised": false, "density_g_cm3": 5.956, "optical_permittivity_zz": 3.844, "gap_ev": {"r2scan": 4.31, "hse06": 5.376, "dielectric_dependent_pbe0": 6.234, "dielectric_dependent_pbe0_with_vibrations": 6.167}, "cations": {"Ta": {"anions_around": 5.727, "median_bond_angstrom": 1.968}, "Y": {"anions_around": 6.6, "median_bond_angstrom": 2.304}}, "largest_force_left_ev_angstrom": 0.048, "structure_from_learned_potential": {"lattice_angstrom": [[11.448, 0.0, 0.0], [0.0, 11.448, 0.0], [0.0, 0.0, 11.448]], "sites_fractional": [["O", 0.9327, 0.4176, 0.6812], ["Ta", 0.4187, 0.1066, 0.5225], ["Y", 0.295, 0.0809, 0.068], ["O", 0.3327, 0.5173, 0.368], ["Ta", 0.4335, 0.4687, 0.2295], ["O", 0.9661, 0.0163, 0.1164], ["O", 0.9531, 0.1549, 0.3263], ["Ta", 0.652, 0.6389, 0.927], ["O", 0.868, 0.5934, 0.5473], ["O", 0.585, 0.4896, 0.9071], ["Y", 0.397, 0.9143, 0.3035], ["O", 0.4145, 0.562, 0.0782], ["O", 0.5209, 0.076, 0.3962], ["O", 0.6517, 0.1657, 0.0617], ["Y", 0.6138, 0.3729, 0.4923], ["Y", 0.4339, 0.6585, 0.4652], ["O", 0.9985, 0.8015, 0.5565], ["O", 0.7124, 0.246, 0.363], ["Y", 0.0252, 0.1555, 0.0048], ["O", 0.2138, 0.7658, 0.1445], ["O", 0.4934, 0.8265, 0.1617], ["Y", 0.8516, 0.9791, 0.2594], ["O", 0.7284, 0.6421, 0.0678], ["O", 0.1466, 0.9805, 0.9973], ["O", 0.5055, 0.2726, 0.8777], ["O", 0.3861, 0.9429, 0.9572], ["O", 0.3533, 0.0798, 0.707], ["O", 0.7379, 0.2725, 0.6076], ["O", 0.0875, 0.0065, 0.4841], ["O", 0.7446, 0.2877, 0.8517], ["Y", 0.4388, 0.9049, 0.7737], ["Y", 0.569, 0.9725, 0.0444], ["Y", 0.1912, 0.6181, 0.2787], ["O", 0.5359, 0.8096, 0.4049], ["O", 0.265, 0.4339, 0.1885], ["O", 0.5527, 0.7675, 0.9222], ["O", 0.1895, 0.4238, 0.9542], ["Y", 0.6565, 0.9227, 0.5003], ["O", 0.054, 0.5284, 0.1622], ["Y", 0.7669, 0.9051, 0.8205], ["O", 0.5329, 0.5854, 0.2862], ["O", 0.2771, 0.719, 0.8825], ["O", 0.4895, 0.2541, 0.589], ["O", 0.7672, 0.6867, 0.8244], ["Y", 0.3922, 0.4283, 0.9306], ["Ta", 0.983, 0.4776, 0.5122], ["O", 0.9086, 0.3702, 0.4179], ["Y", 0.3242, 0.3948, 0.5428], ["Y", 0.6022, 0.1697, 0.739], ["Ta", 0.1271, 0.3902, 0.101], ["O", 0.5388, 0.0178, 0.6226], ["Y", 0.8583, 0.5103, 0.1505], ["Y", 0.565, 0.205, 0.2389], ["O", 0.3145, 0.4986, 0.7587], ["Y", 0.9491, 0.986, 0.6166], ["O", 0.4539, 0.0678, 0.1698], ["O", 0.0967, 0.6319, 0.7529], ["Y", 0.9064, 0.7217, 0.4005], ["Y", 0.1491, 0.1191, 0.3563], ["O", 0.7667, 0.8412, 0.3639], ["O", 0.9971, 0.8405, 0.2694], ["O", 0.9484, 0.8662, 0.7865], ["O", 0.9515, 0.1958, 0.5868], ["Y", 0.1225, 0.8508, 0.8542], ["Ta", 0.8523, 0.205, 0.4437], ["O", 0.4896, 0.3444, 0.1041], ["O", 0.1588, 0.2233, 0.1403], ["Ta", 0.0837, 0.8784, 0.128], ["O", 0.1328, 0.4403, 0.5643], ["Y", 0.923, 0.6956, 0.7005], ["Ta", 0.6394, 0.3104, 0.9851], ["O", 0.7643, 0.863, 0.6431], ["Ta", 0.8725, 0.2563, 0.7293], ["Y", 0.1132, 0.4353, 0.7681], ["Y", 0.3731, 0.7467, 0.0396], ["O", 0.298, 0.211, 0.457], ["O", 0.0467, 0.5835, 0.3994], ["O", 0.6027, 0.0033, 0.8496], ["O", 0.0058, 0.255, 0.8291], ["Ta", 0.2161, 0.1468, 0.763], ["O", 0.7204, 0.9126, 0.1399], ["O", 0.722, 0.3942, 0.0953], ["Y", 0.6546, 0.7419, 0.2408], ["O", 0.9723, 0.3354, 0.0662], ["O", 0.2578, 0.6484, 0.5622], ["O", 0.2476, 0.8426, 0.7009], ["O", 0.8228, 0.093, 0.7533], ["Ta", 0.2939, 0.6645, 0.7217], ["O", 0.4904, 0.4952, 0.5486], ["O", 0.2891, 0.7643, 0.3682], ["O", 0.492, 0.3487, 0.3367], ["O", 0.3258, 0.977, 0.48], ["O", 0.4455, 0.7231, 0.6883], ["O", 0.2312, 0.1868, 0.9179], ["O", 0.2175, 0.9942, 0.2289], ["Y", 0.187, 0.8407, 0.5172], ["O", 0.2213, 0.2881, 0.6885], ["O", 0.7996, 0.6094, 0.2902], ["O", 0.0186, 0.7883, 0.015], ["O", 0.0977, 0.0371, 0.7487], ["O", 0.8062, 0.0463, 0.4689]]}, "structure_after_r2scan": {"lattice_angstrom": [[11.361, -0.33, 0.126], [-0.33, 11.377, 0.267], [0.126, 0.267, 11.347]], "sites_fractional": [["O", 0.9414, 0.4276, 0.7009], ["Ta", 0.4061, 0.104, 0.5308], ["Y", 0.2885, 0.0704, 0.07], ["O", 0.3263, 0.5021, 0.36], ["Ta", 0.4435, 0.4773, 0.227], ["O", 0.9713, 0.9826, 0.115], ["O", 0.9595, 0.1649, 0.3169], ["Ta", 0.6285, 0.6206, 0.9446], ["O", 0.8472, 0.5604, 0.5499], ["O", 0.5677, 0.4728, 0.881], ["Y", 0.3959, 0.9178, 0.3038], ["O", 0.48, 0.5885, 0.0521], ["O", 0.5141, 0.0755, 0.4042], ["O", 0.6696, 0.2052, 0.0809], ["Y", 0.6336, 0.3873, 0.4975], ["Y", 0.4316, 0.658, 0.4593], ["O", 0.9665, 0.7868, 0.5685], ["O", 0.7184, 0.2622, 0.3693], ["Y", 0.0027, 0.0895, 0.947], ["O", 0.2167, 0.7475, 0.1352], ["O", 0.4939, 0.8445, 0.1531], ["Y", 0.8722, 0.9786, 0.2815], ["O", 0.7232, 0.7075, 0.0531], ["O", 0.1453, 0.9431, 0.9889], ["O", 0.5116, 0.2538, 0.8976], ["O", 0.4019, 0.9613, 0.9697], ["O", 0.3307, 0.0776, 0.7007], ["O", 0.7468, 0.2675, 0.6178], ["O", 0.0493, 0.9958, 0.4636], ["O", 0.7496, 0.2932, 0.8461], ["Y", 0.4494, 0.9157, 0.7882], ["Y", 0.5781, 0.0125, 0.0538], ["Y", 0.188, 0.5983, 0.27], ["O", 0.5299, 0.8197, 0.3967], ["O", 0.2938, 0.4752, 0.1424], ["O", 0.5524, 0.7649, 0.8939], ["O", 0.1817, 0.3946, 0.9566], ["Y", 0.6424, 0.9291, 0.504], ["O", 0.0423, 0.4791, 0.1684], ["Y", 0.7406, 0.864, 0.8393], ["O", 0.526, 0.6082, 0.2813], ["O", 0.3014, 0.7837, 0.8559], ["O", 0.4946, 0.2542, 0.5818], ["O", 0.7419, 0.6604, 0.8202], ["Y", 0.3832, 0.4312, 0.9528], ["Ta", 0.9904, 0.4696, 0.5222], ["O", 0.926, 0.3742, 0.4139], ["Y", 0.338, 0.3927, 0.5381], ["Y", 0.5977, 0.1785, 0.7423], ["Ta", 0.1111, 0.347, 0.1009], ["O", 0.5285, 0.025, 0.631], ["Y", 0.8717, 0.5859, 0.1102], ["Y", 0.5681, 0.2169, 0.2512], ["O", 0.3154, 0.5523, 0.8233], ["Y", 0.9319, 0.9725, 0.6264], ["O", 0.4468, 0.0857, 0.1757], ["O", 0.0826, 0.6321, 0.7781], ["Y", 0.8835, 0.7009, 0.4106], ["Y", 0.1606, 0.1158, 0.3562], ["O", 0.7663, 0.8367, 0.3811], ["O", 0.013, 0.8154, 0.2908], ["O", 0.9266, 0.8424, 0.8023], ["O", 0.9465, 0.1917, 0.5857], ["Y", 0.1124, 0.8303, 0.8345], ["Ta", 0.8586, 0.2084, 0.4361], ["O", 0.5092, 0.3649, 0.1117], ["O", 0.1972, 0.2307, 0.1813], ["Ta", 0.0816, 0.8521, 0.1327], ["O", 0.1302, 0.4059, 0.5673], ["Y", 0.9038, 0.6603, 0.713], ["Ta", 0.6448, 0.3332, 0.973], ["O", 0.7448, 0.889, 0.6567], ["Ta", 0.8826, 0.2562, 0.7303], ["Y", 0.1372, 0.4465, 0.7707], ["Y", 0.3835, 0.7566, 0.0289], ["O", 0.2893, 0.2122, 0.4724], ["O", 0.0564, 0.5978, 0.4243], ["O", 0.6167, 0.0118, 0.8569], ["O", 0.0479, 0.2508, 0.7891], ["Ta", 0.2034, 0.1645, 0.7609], ["O", 0.716, 0.9574, 0.1743], ["O", 0.7326, 0.4765, 0.0226], ["Y", 0.6529, 0.7675, 0.2351], ["O", 0.9911, 0.2535, 0.043], ["O", 0.2821, 0.581, 0.5883], ["O", 0.2029, 0.8095, 0.656], ["O", 0.8624, 0.0995, 0.8031], ["Ta", 0.3014, 0.6852, 0.7109], ["O", 0.5083, 0.5034, 0.5414], ["O", 0.2827, 0.7491, 0.3693], ["O", 0.5011, 0.3639, 0.3429], ["O", 0.2983, 0.9862, 0.464], ["O", 0.4428, 0.759, 0.6519], ["O", 0.2136, 0.1625, 0.92], ["O", 0.2076, 0.9744, 0.2279], ["Y", 0.1443, 0.8327, 0.4757], ["O", 0.2768, 0.3169, 0.7219], ["O", 0.7937, 0.6212, 0.2681], ["O", 0.9963, 0.7389, 0.05], ["O", 0.0914, 0.028, 0.7535], ["O", 0.7981, 0.0505, 0.4642]]}, "run_times": ["r²SCAN and HSE06 on the channel's crystal in our DFT code (8 atoms): 8 s on 16 vCPUs (Intel Xeon).", "melt, quench and vibrations of the glass with PET-MAD, 6 runs (101 atoms): 1,270 to 1,423 s each on 4 vCPUs (AMD EPYC).", "r²SCAN relaxation of the glass in our DFT code, 6 runs (101 atoms): 115 to 1,038 s each on 16 vCPUs (AMD EPYC, Intel Xeon).", "levels of the glass in our DFT code, once with HSE06 and twice with dielectric-dependent PBE0, 6 runs (101 atoms): 307 to 433 s each on 16 vCPUs (Intel Xeon).", "melt and quench of the insulator on the channel with PET-MAD, 10 runs (275 atoms): 508 to 1,639 s each on 16 vCPUs (AMD EPYC, Intel Xeon).", "r²SCAN relaxation of the stack in our DFT code, 10 runs (371 atoms): 217 to 518 s each on 16 vCPUs (Intel Xeon)."]}